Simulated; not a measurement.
{"material": "Bi on diamond(001)", "family": "contacts to diamond", "design": {"semiconductor": "diamond", "face": "(001)", "contact": "Bi", "termination": null}, "name": "Bi on diamond(001)", "semiconductor": "diamond", "semiconductor_face": "(001)", "contact": "Bi", "contact_structure": "arsenic type", "contact_space_group": "R-3m", "spin": "none, so any magnetic order is left out", "terminating_element": null, "segregated_element": null, "method": "Periodic cells of alternating semiconductor and contact, each with two interfaces and its own orientation of the contact, which takes the strain. The learned potential PET-MAD chose each cell's endings and arrangement. Our DFT code then relaxed all but the semiconductor's middle in r²SCAN (PAW, 480 eV). A barrier joins r²SCAN's Fermi level to the bulk's HSE06 band edges through the electrostatic potential in that middle, with spin–orbit coupling in the valence edge. It and the interface energy are means of the cell's two interfaces. The interface energy is against the bulk semiconductor and the strained contact, whose strain energy is the learned potential's, at the chemical potentials given, which are in the middle of any range that is left free, and against the pure element for any added atoms. That with no reservoir has each cell at the potentials that favour it least, of those that the two crystals allow. A relaxation has settled once its forces are under 0.12 eV/Å and the next step promises under 0.03 eV, or once they are under 0.35 eV/Å and two steps have gained under 0.03 eV.", "check_against_measurements": {"summary": "This method failed its comparison with measurements on such contacts. Against published hole barriers of 38 contacts on bare or terminated diamond, it was 0.62 eV off (root mean square), and 0.31 eV too high on average. The difference between two contacts or terminations was 0.66 eV off, which ties with the 0.67 eV of predicting none. Compounds and interface energies are unchecked. That comparison came before terminated faces were made to keep their order, and a rerun of most of those cases was no better. The calculated gap is 5.30 eV, against a measured 5.47 (as quoted by Baumann and Nemanich, Journal of Applied Physics 83, 2072, 1998). So these values are this method's, and aren't known to be a real contact's.", "properties": {}}, "notes": ["with one cell, the barrier is that of the arrangement found, and another search could give a different one", "every interface is clean and at 0 K; the search lets the outer 3 to 4 Å of each crystal mix, which for a reactive metal can take up most or all of the contact, as that may be only 11 Å thick", "the search is short and can miss the lowest arrangement, and the barriers have no image lowering or band bending", "the k-mesh is shifted to leave out the zone's centre, so states at a band's very edge aren't sampled; a negative barrier means that the Fermi level lies in the band, and its size is rough", "VASP supplied the band edges' small steps from the k-mesh to the true extrema, and the spin–orbit shift"], "electron_barrier_eV": 4.26, "hole_barrier_eV": 1.03, "hse06_band_gap_eV": 5.3, "interface_energy_J_per_m2": 4.64, "interface_energy_with_no_reservoir_J_per_m2": 4.64, "values_are": "means over the cells", "cells_without_a_result": 0, "barrier_standard_error_eV": 0.14, "barrier_standard_error_is": "from the 0.14 eV by which such a contact's cells usually scatter", "chemical_potentials_against_the_elements_eV": {"C": 0.0, "Bi": 0.0}, "cells": [{"contact_face": "(11-23)", "contact_strains_percent": [4.2, -1.4], "area_angstrom2": 38.0, "formula": "C112Bi15", "electron_barrier_eV": 4.26, "hole_barrier_eV": 1.03, "interface_energy_J_per_m2": 4.64, "k_mesh": [6, 4, 1], "largest_force_eV_per_angstrom": 0.112, "relaxation_settled": true, "thickest_mixed_layer_angstrom": 0.0, "contact_atoms": 15, "contact_atoms_over_3.6_angstrom_from_the_semiconductors": 10, "structure_from_the_learned_potential": {"lattice_angstrom": [[-5.035, 0.0, 0.0], [-2.518, -7.553, 0.0], [-1.191, 0.165, 32.778]], "species": ["Bi", "Bi", "Bi", "Bi", "Bi", "C", "C", "C", "C", "C", "C", "C", "C", "C", "C", "C", "C", "C", "C", "C", "C", "C", "C", "C", "C", "C", "C", "C", "C", "C", "C", "C", "C", "C", "C", "C", "C", "C", "C", "C", "C", "C", "C", "C", "C", "C", "C", "C", "C", "C", "C", "C", "C", "C", "C", "C", "C", "C", "C", "C", "C", "C", "C", "C", "C", "C", "C", "C", "C", "C", "C", "C", "C", "C", "C", "C", "C", "C", "C", "C", "C", "C", "C", "C", "C", "C", "C", "C", "C", "C", "C", "C", "C", "C", "C", "C", "C", "C", "C", "C", "C", "C", "C", "C", "C", "C", "C", "C", "C", "C", "C", "C", "C", "C", "C", "C", "C", "Bi", "Bi", "Bi", "Bi", "Bi", "Bi", "Bi", "Bi", "Bi", "Bi"], "cartesian_positions_angstrom": [[-5.689, -3.085, -14.763], [-2.62, -5.249, -13.683], [-5.407, -7.079, -12.951], [-4.994, -1.105, -10.699], [-5.009, -4.072, -10.644], [-1.669, -1.241, -8.872], [-3.366, -1.243, -8.877], [-1.677, -3.786, -8.866], [-3.348, -3.79, -8.865], [-6.854, -6.305, -8.688], [-3.214, -6.305, -8.685], [-1.354, -2.515, -8.06], [-3.68, -2.518, -8.062], [-1.26, -0.018, -8.027], [-3.772, -0.016, -8.026], [-6.39, -5.021, -8.021], [-3.672, -5.021, -8.017], [-5.035, -2.53, -7.221], [-5.032, -5.033, -7.206], [-5.034, -7.472, -7.123], [-5.034, -0.11, -7.094], [-2.519, -2.506, -7.058], [-2.513, -5.011, -7.008], [-5.034, -3.775, -6.291], [-5.033, -6.266, -6.243], [-5.037, -1.306, -6.234], [-2.519, -1.239, -6.221], [-2.515, -6.315, -6.201], [-2.516, -3.761, -6.175], [-6.29, -6.294, -5.336], [-1.26, -1.267, -5.338], [-3.776, -6.294, -5.336], [-3.779, -1.268, -5.338], [-6.28, -3.773, -5.34], [-3.787, -3.774, -5.34], [-3.777, -7.556, -4.451], [-6.293, -7.557, -4.451], [-6.289, -5.034, -4.45], [-3.781, -5.035, -4.45], [-3.78, -2.522, -4.448], [-1.255, -2.521, -4.449], [-5.036, -5.036, -3.561], [-5.036, -2.518, -3.561], [-2.518, -5.036, -3.561], [-2.518, -2.518, -3.561], [-2.518, 0.0, -3.561], [0.0, 0.0, -3.561], [-5.036, -3.777, -2.67], [-5.036, -1.259, -2.67], [-2.518, -3.777, -2.67], [-2.518, -1.259, -2.67], [-5.036, -6.294, -2.67], [-2.518, -6.294, -2.67], [-3.777, -6.294, -1.78], [-3.777, -3.777, -1.78], [-6.294, -6.294, -1.78], [-6.294, -3.777, -1.78], [-1.259, -1.259, -1.78], [-3.777, -1.259, -1.78], [-3.777, -5.036, -0.89], [-3.777, -2.518, -0.89], [-6.294, -5.036, -0.89], [-1.259, -2.518, -0.89], [-1.259, 0.0, -0.89], [-3.777, 0.0, -0.89], [-2.518, -7.553, 0.0], [-2.518, -5.036, 0.0], [-5.036, -7.553, 0.0], [-5.036, -5.036, 0.0], [-5.036, -2.518, 0.0], [-2.518, -2.518, 0.0], [-2.518, -6.294, 0.89], [-2.518, -3.777, 0.89], [-5.036, -6.294, 0.89], [-5.036, -3.777, 0.89], [-5.036, -1.259, 0.89], [-2.518, -1.259, 0.89], [-3.777, -1.259, 1.78], [-6.294, -6.294, 1.78], [-1.259, -1.259, 1.78], [-3.777, -6.294, 1.78], [-3.777, -3.777, 1.78], [-1.259, -3.777, 1.78], [-6.294, -7.553, 2.67], [-6.294, -5.036, 2.67], [-3.777, -7.553, 2.67], [-3.777, -5.036, 2.67], [-3.777, -2.518, 2.67], [-1.259, -2.518, 2.67], [-2.518, -2.518, 3.561], [-5.036, -7.553, 3.561], [-5.036, -2.518, 3.561], [-2.518, -7.553, 3.561], [-2.518, -5.036, 3.561], [-5.036, -5.036, 3.561], [-5.037, -3.775, 4.396], [-2.524, -3.782, 4.392], [-2.518, -1.294, 4.432], [-5.033, -6.254, 4.462], [-5.034, -1.238, 4.505], [-2.518, -6.311, 4.535], [-1.268, -3.769, 5.22], [-3.777, -3.782, 5.247], [-1.315, -1.267, 5.383], [-3.72, -1.271, 5.384], [-6.242, -6.274, 5.422], [-3.827, -6.28, 5.444], [-1.277, -2.595, 6.193], [-6.288, -4.9, 6.208], [-3.766, -2.604, 6.206], [-1.674, -0.023, 6.232], [-3.356, -0.019, 6.231], [-3.79, -4.93, 6.296], [-5.044, -2.874, 6.957], [-2.498, -4.566, 7.024], [-2.523, -2.977, 7.032], [-5.065, -4.477, 7.052], [-4.971, -0.478, 8.032], [-6.294, -5.112, 9.059], [-2.334, -2.239, 9.366], [-4.233, -3.777, 11.366], [-7.212, -5.763, 12.326], [-1.662, -0.273, 13.222], [-4.576, -2.27, 14.061], [-1.524, -4.369, 15.226], [-4.415, -6.395, 16.086], [-3.956, -0.919, 17.196]]}, "structure_relaxed_in_r2scan": {"lattice_angstrom": [[-5.035, 0.0, 0.0], [-2.518, -7.553, 0.0], [-1.274, 0.186, 32.624]], "species": ["Bi", "Bi", "Bi", "Bi", "Bi", "C", "C", "C", "C", "C", "C", "C", "C", "C", "C", "C", "C", "C", "C", "C", "C", "C", "C", "C", "C", "C", "C", "C", "C", "C", "C", "C", "C", "C", "C", "C", "C", "C", "C", "C", "C", "C", "C", "C", "C", "C", "C", "C", "C", "C", "C", "C", "C", "C", "C", "C", "C", "C", "C", "C", "C", "C", "C", "C", "C", "C", "C", "C", "C", "C", "C", "C", "C", "C", "C", "C", "C", "C", "C", "C", "C", "C", "C", "C", "C", "C", "C", "C", "C", "C", "C", "C", "C", "C", "C", "C", "C", "C", "C", "C", "C", "C", "C", "C", "C", "C", "C", "C", "C", "C", "C", "C", "C", "C", "C", "C", "C", "Bi", "Bi", "Bi", "Bi", "Bi", "Bi", "Bi", "Bi", "Bi", "Bi"], "cartesian_positions_angstrom": [[-5.62, -3.113, -14.615], [-2.547, -5.317, -13.732], [-5.28, -7.049, -12.798], [-5.023, -1.128, -10.694], [-5.02, -4.057, -10.61], [-1.66, -1.243, -8.89], [-3.392, -1.245, -8.892], [-1.667, -3.786, -8.876], [-3.367, -3.786, -8.874], [-6.856, -6.304, -8.685], [-3.216, -6.303, -8.692], [-1.349, -2.513, -8.067], [-3.692, -2.515, -8.064], [-1.263, -0.016, -8.042], [-3.779, -0.018, -8.038], [-6.39, -5.02, -8.026], [-3.682, -5.02, -8.027], [-5.038, -2.526, -7.226], [-5.036, -5.029, -7.216], [-5.038, -7.482, -7.139], [-5.038, -0.1, -7.102], [-2.52, -2.507, -7.07], [-2.519, -5.015, -7.012], [-5.035, -3.773, -6.298], [-5.039, -6.268, -6.257], [-5.037, -1.3, -6.243], [-2.518, -1.238, -6.23], [-2.52, -6.315, -6.203], [-2.519, -3.761, -6.18], [-6.292, -6.294, -5.338], [-1.258, -1.263, -5.343], [-3.785, -6.294, -5.34], [-3.779, -1.264, -5.344], [-6.283, -3.77, -5.344], [-3.789, -3.77, -5.342], [-3.779, -7.554, -4.452], [-6.293, -7.555, -4.452], [-6.289, -5.032, -4.452], [-3.783, -5.033, -4.452], [-3.781, -2.516, -4.45], [-1.256, -2.516, -4.45], [-5.036, -5.036, -3.561], [-5.036, -2.518, -3.561], [-2.518, -5.036, -3.561], [-2.518, -2.518, -3.561], [-2.518, 0.0, -3.561], [0.0, 0.0, -3.561], [-5.036, -3.777, -2.67], [-5.036, -1.259, -2.67], [-2.518, -3.777, -2.67], [-2.518, -1.259, -2.67], [-5.036, -6.294, -2.67], [-2.518, -6.294, -2.67], [-3.777, -6.294, -1.78], [-3.777, -3.777, -1.78], [-6.294, -6.294, -1.78], [-6.294, -3.777, -1.78], [-1.259, -1.259, -1.78], [-3.777, -1.259, -1.78], [-3.777, -5.036, -0.89], [-3.777, -2.518, -0.89], [-6.294, -5.036, -0.89], [-1.259, -2.518, -0.89], [-1.259, 0.0, -0.89], [-3.777, 0.0, -0.89], [-2.518, -7.553, 0.0], [-2.518, -5.036, 0.0], [-5.036, -7.553, 0.0], [-5.036, -5.036, 0.0], [-5.036, -2.518, 0.0], [-2.518, -2.518, 0.0], [-2.518, -6.294, 0.89], [-2.518, -3.777, 0.89], [-5.036, -6.294, 0.89], [-5.036, -3.777, 0.89], [-5.036, -1.259, 0.89], [-2.518, -1.259, 0.89], [-3.777, -1.259, 1.78], [-6.294, -6.294, 1.78], [-1.259, -1.259, 1.78], [-3.777, -6.294, 1.78], [-3.777, -3.777, 1.78], [-1.259, -3.777, 1.78], [-6.294, -7.553, 2.67], [-6.294, -5.036, 2.67], [-3.777, -7.553, 2.67], [-3.777, -5.036, 2.67], [-3.777, -2.518, 2.67], [-1.259, -2.518, 2.67], [-2.518, -2.518, 3.561], [-5.036, -7.553, 3.561], [-5.036, -2.518, 3.561], [-2.518, -7.553, 3.561], [-2.518, -5.036, 3.561], [-5.036, -5.036, 3.561], [-5.034, -3.776, 4.397], [-2.522, -3.78, 4.392], [-2.517, -1.292, 4.435], [-5.031, -6.258, 4.469], [-5.035, -1.239, 4.503], [-2.516, -6.308, 4.532], [-1.265, -3.769, 5.217], [-3.775, -3.784, 5.254], [-1.311, -1.274, 5.382], [-3.724, -1.276, 5.381], [-6.245, -6.274, 5.424], [-3.82, -6.28, 5.447], [-1.279, -2.592, 6.191], [-6.285, -4.904, 6.204], [-3.762, -2.596, 6.206], [-1.648, -0.024, 6.241], [-3.377, -0.022, 6.239], [-3.789, -4.939, 6.304], [-5.042, -2.864, 6.964], [-2.494, -4.575, 7.032], [-2.522, -2.967, 7.037], [-5.064, -4.488, 7.072], [-5.02, -0.448, 8.013], [-6.285, -5.134, 9.023], [-2.302, -2.312, 9.367], [-4.246, -3.821, 11.382], [-7.167, -5.759, 12.344], [-1.603, -0.32, 13.129], [-4.497, -2.228, 14.027], [-1.485, -4.332, 15.215], [-4.365, -6.383, 16.001], [-3.916, -0.876, 17.194]]}}], "run_times": ["structure search with the learned potential PET-MAD (127 atoms): 869 s on 16 vCPUs (AMD EPYC).", "r²SCAN relaxation in our DFT code (127 atoms): 128 s on 16 vCPUs (Intel Xeon).", "r²SCAN single point in our DFT code (127 atoms): 242 s on 16 vCPUs (Intel Xeon)."]}